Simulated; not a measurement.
{"formula": "Ra2CeReO6", "space_group": "Fm-3m", "property": "refractive index and optical absorption", "method": {"name": "r²SCAN+U by independent particles, moved to HSE06's gap, without excitons, local fields, phonons or spin–orbit coupling", "program": "dft", "known_error": "We have no test on magnets, and in our tests on 54 other crystals with direct gaps over 1.2 eV, it missed the refractive index measured below the gap by 3% on average."}, "notes": ["Spin–orbit coupling, which is left out, may change the gap and this spectrum.", "The onsets share the error of HSE06's gap. In our one test on a magnet of a 4d or 5d metal HSE06's gap was about 2 eV wider than the measured one, and in 44 magnetic insulators of 3d metals it missed by 0.7 eV on average.", "The remaining notes are on the crystal's structure and ground state.", "Nearly all the compounds of Ra from which the hull is built are copies of like elements' compounds, so a missing competing phase is likelier than usual.", "The ground state's two gaps alone don't show whether spin–orbit coupling has inverted the bands.", "The magnetic orders were compared without spin–orbit coupling, which is strong on Re, and can change which is lowest.", "r²SCAN+U can choose the wrong magnetic order, or give one to a crystal that really has none."], "caution": "Some of these results are doubtful; see the notes after them.", "structure": {"cell": {"a": 8.573}, "sites": [["Ra", "8c", 0.25, 0.25, 0.25], ["Ce", "4a", 0, 0, 0], ["Re", "4b", 0.5, 0.5, 0.5], ["O", "24e", 0.265, 0, 0]], "relaxed_in": "r²SCAN+U (U = 1 eV on Ce)", "starting_structure": "a guess, made by putting other elements into another crystal's structure, with its cell estimated from like compounds, by learned potentials and a fit to DFT's volumes"}, "values": {"refractive_index_at_long_wavelengths": 2.7, "electronic_permittivity": 7.29, "refractive_index_at_589_nm": 2.64, "abbe_number": null, "onset_of_direct_absorption_at_1_per_μm_eV": 1.43, "onset_above_band_gap_eV": 0.17, "onset_of_direct_absorption_at_10_per_μm_eV": 1.49, "direct_absorption_at_589_nm_per_μm": 32, "efficiency_of_an_ideal_solar_cell_0.5_μm_thick_by_direct_absorption_percent": 27.4}, "ground_state": {"method": "r²SCAN+U", "program": "dft", "energy_above_hull_meV_per_atom": 0, "magnetic_order": "antiferromagnetic"}, "notes_on_the_results": {"notes": ["Every transition is moved up by 1.01 eV, which makes the least direct gap 1.26 eV, as in HSE06. That is also its band gap.", "The transition across r²SCAN+U's least direct gap is forbidden or nearly so: its Kane energy 2|p|²/m is under 0.01 eV. No transition at that point up to 3.0 eV higher has a mean Kane energy of 1 eV.", "Some polarisation reaches 1 per μm at 1.42 eV, and at 1.85 eV all of them do, a spread of 0.43 eV.", "Up to 8 eV, the mean ε₂, smoothed by 0.1 eV, has peaks of 11 at 2.0 eV, 3.9 at 3.3 eV, 4.4 at 5.6 eV and 4.2 at 6.5 eV.", "Light of 589 nm lies above the direct gap, so the index there is the real part of a complex one, which we haven't tested and which can change fast with the wavelength. The mean index doesn't rise from 656 nm to 486, where it is 3.95 and 0.85, so it has no Abbe number.", "The mean indices, the absorption, its onsets and the efficiency are from n and k averaged over the three principal polarisations, whose permittivities are the eigenvalues of the complex tensor. The electronic permittivity is the mean of those eigenvalues in the static limit, and so needn't be the mean index squared. At 589 nm the three polarisations have indices of 1.54, 1.54 and 4.82, and coefficients 4πk/λ of 35, 35 and 27 per μm. The onsets that are given for single polarisations are for linear ones, which needn't be these. Where the polarisations differ much, a real film or powder can be far from their mean, depending on its grains' size and orientation. Strong transitions at lower photon energies push at least one polarisation's ε₁ near or below zero there. Local fields and those transitions' lifetimes would move and weaken that resonance, so the values at this wavelength are only rough.", "Sunlight (AM1.5G) offers 37.3 mA/cm² above the band gap of 1.26 eV, of which a film 500 nm thick on a mirror, with no reflection at its front, absorbs 31.1. With only the radiative loss of a perfect absorber with that gap, a film's efficiency would be 27.4%. That is as uncertain as the absorption near the edge.", "The shift exceeds the gap that it corrects, so the strength of the absorption near the edge is uncertain. Where that absorption is strong, the index is uncertain too, even at long wavelengths. In a magnet one shift for all transitions is crude, and those within an ion's own shell, which colour many such crystals, are missing. Its magnetic order, with its orbitals, has less symmetry than the given structure, and so adds to any difference between polarisations. Domains, or warmth, would average that part out. If p, d or f levels of Re form a band edge, spin–orbit coupling mixes them, which can brighten a weak or forbidden transition, though not one that parity forbids, and can shrink the spread between polarisations. r²SCAN+U misplaces the f levels of Ce, so the transitions from or to them are unreliable.", "The order of its spins splits polarisations that the given structure makes alike, so the spread of the onsets is unsure, and the birefringence may owe something to that order.", "HSE06 can hold up moments and open a false gap in a compound of a 4d or 5d metal that is really a metal, as many ruthenates and molybdates are.", "The remaining notes are on the crystal's structure and ground state.", "The crystal has moments on Re, which has no U, and in our tests on such compounds so narrow a gap in r²SCAN+U was typically a seventh of HSE06's."]}, "run_times": {"this_property": ["HSE06 single point with band energies (20 atoms, 18 k-points, bands at 4 k-points, spin-polarised): 6.3 min on 32 vCPUs (Intel Xeon).", "r²SCAN+U single point with independent-particle optics (20 atoms, 108 k-points, 119 empty bands, k·p interpolation between the k-points, spin-polarised): 46 min on 4 vCPUs (Intel Xeon).", "r²SCAN+U single point with independent-particle optics (20 atoms, 108 k-points, 1 k-point for the optics, 78 empty bands, spin-polarised): 15 s on 16 vCPUs (AMD EPYC).", "Together these used 6.5 vCPU-hours."]}}